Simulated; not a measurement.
{"formula": "KCd(NO2)3", "space_group": "R3", "property": "infrared spectrum", "method": {"name": "r²SCAN, from the harmonic vibrations at Γ and the Born charges", "program": "dft", "known_error": "In our tests of r²SCAN on 200 measured infrared and Raman lines of 41 crystals, half of the frequencies were within 1.6% and nine in ten within 7%, soft ones worst, but no intensity was compared with a measurement."}, "notes": ["By symmetry, the optical modes are 10A + 10E, seen in both Raman and infrared spectra.", "Only a few kinds of bond are examined in naming a mode's motion, so it may also stretch others.", "The lines are at their harmonic, transverse frequencies. Stability away from Γ wasn't calculated. Intensities are areas, averaged over directions and for a mole of the formula as it's written. A relative one has the largest as 100. Brackets give the direction of the field that is absorbed. Only the main shares of the kinetic energy are given.", "The remaining notes are on the crystal's structure and ground state.", "The gap in r²SCAN is typically 20 to 30% too narrow, by our tests."], "caution": "The crystal's structure or ground state is in some doubt; see the notes after the results.", "values": {"infrared_active_lines": 20, "strongest_line_cm-1": 1297, "its_intensity_km_per_mol": 1509, "total_intensity_km_per_mol": 3198, "highest_polar_longitudinal_frequency_cm-1": 1396, "lines": [{"frequency_cm-1": 69, "symmetry": "E (⊥ c)", "relative_intensity": 4, "raman_active": true, "kinetic_energy": "K 73%"}, {"frequency_cm-1": 79, "symmetry": "A (∥ c)", "relative_intensity": 2, "raman_active": true, "kinetic_energy": "K 78%"}, {"frequency_cm-1": 88, "symmetry": "E (⊥ c)", "relative_intensity": 3, "raman_active": true, "kinetic_energy": "O 75%"}, {"frequency_cm-1": 101, "symmetry": "A (∥ c)", "relative_intensity": 1, "raman_active": true, "kinetic_energy": "O 78%", "motion": "shifts NO₂ groups"}, {"frequency_cm-1": 115, "symmetry": "E (⊥ c)", "relative_intensity": 5, "raman_active": true, "kinetic_energy": "O 75%"}, {"frequency_cm-1": 130, "symmetry": "A (∥ c)", "relative_intensity": 0, "raman_active": true, "kinetic_energy": "O 82%"}, {"frequency_cm-1": 131, "symmetry": "E (⊥ c)", "relative_intensity": 4, "raman_active": true, "kinetic_energy": "O 55%, N 24%, Cd 22%", "motion": "shifts NO₂ groups"}, {"frequency_cm-1": 138, "symmetry": "A (∥ c)", "relative_intensity": 5, "raman_active": true, "kinetic_energy": "O 47%, Cd 32%, N 20%"}, {"frequency_cm-1": 171, "symmetry": "A (∥ c)", "relative_intensity": 1, "raman_active": true, "kinetic_energy": "O 88%", "motion": "turns NO₂ groups"}, {"frequency_cm-1": 183, "symmetry": "E (⊥ c)", "relative_intensity": 3, "raman_active": true, "kinetic_energy": "O 87%", "motion": "turns NO₂ groups"}, {"frequency_cm-1": 245, "symmetry": "E (⊥ c)", "relative_intensity": 8, "raman_active": true, "kinetic_energy": "O 68%, N 21%", "motion": "shifts NO₂ groups"}, {"frequency_cm-1": 265, "symmetry": "A (∥ c)", "relative_intensity": 3, "raman_active": true, "kinetic_energy": "O 70%, N 19%", "motion": "shifts NO₂ groups"}, {"frequency_cm-1": 396, "symmetry": "A (∥ c)", "relative_intensity": 0, "raman_active": true, "kinetic_energy": "N 69%, O 31%", "motion": "turns NO₂ groups"}, {"frequency_cm-1": 402, "symmetry": "E (⊥ c)", "relative_intensity": 2, "raman_active": true, "kinetic_energy": "N 69%, O 31%", "motion": "turns NO₂ groups"}, {"frequency_cm-1": 857, "symmetry": "E (⊥ c)", "relative_intensity": 2, "raman_active": true, "kinetic_energy": "O 80%, N 20%", "motion": "bends NO₂ groups"}, {"frequency_cm-1": 860, "symmetry": "A (∥ c)", "relative_intensity": 1, "raman_active": true, "kinetic_energy": "O 80%, N 20%", "motion": "bends NO₂ groups"}, {"frequency_cm-1": 1297, "symmetry": "E (⊥ c)", "relative_intensity": 100, "raman_active": true, "kinetic_energy": "N 61%, O 39%", "motion": "stretches N–O antisymmetrically"}, {"frequency_cm-1": 1312, "symmetry": "A (∥ c)", "relative_intensity": 38, "raman_active": true, "kinetic_energy": "N 62%, O 38%", "motion": "stretches N–O antisymmetrically"}, {"frequency_cm-1": 1380, "symmetry": "A (∥ c)", "relative_intensity": 17, "raman_active": true, "kinetic_energy": "N 54%, O 46%", "motion": "stretches N–O"}, {"frequency_cm-1": 1381, "symmetry": "E (⊥ c)", "relative_intensity": 14, "raman_active": true, "kinetic_energy": "N 55%, O 45%", "motion": "stretches N–O"}]}, "structure": {"cell": {"a": 7.589, "c": 9.032}, "sites": [["K", "3a", 0, 0, 0], ["Cd", "3a", 0, 0, 0.4726], ["N", "9b", 0.1676, 0.3882, 0.317], ["O", "9b", -0.0004, 0.2331, 0.289], ["O", "9b", 0.1146, 0.7385, 0.4253]], "relaxed_in": "r²SCAN", "starting_structure": "a measured one from the Crystallography Open Database"}, "ground_state": {"method": "r²SCAN", "program": "dft", "energy_above_hull_meV_per_atom": 112, "magnetic_order": "none"}, "notes_on_the_results": {"notes": ["The Born charges, as means over directions and each element's atoms, are 1.28 for K, 2.29 for Cd, 0.84 for N and −1.02 for O. A line's dipole needn't follow from the mean Born charges, since their principal values run from −0.04 to 2.40 for N and from −1.89 to −0.41 for O.", "The remaining notes are on the crystal's structure and ground state.", "Learned potentials relaxed some other structures of this formula and put them higher, and DFT didn't calculate them, so one may still be lower."]}, "run_times": {"this_property": ["r²SCAN DFPT Γ-point phonons, permittivity and Born charges with their ground state (11 atoms, 108 k-points, further k-points of its own for the field's response): 30 s on 16 vCPUs (Intel Xeon)."]}}